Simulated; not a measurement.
{"formula": "PtPS4", "space_group": "P-1", "property": "orbital make-up of the electronic states", "method": {"name": "r²SCAN+rVV10, with Löwdin's projections of the states", "program": "our DFT code", "known_error": "In our tests on 61 crystals, our DFT code and VASP agreed within 0.05 eV on a centre and 1 point on a share nine times in ten, but another choice of orbitals often changes a share by 10 to 60% of itself, and typically moves a centre by 0.1 eV, or by 0.3 for an early metal's d and 0.7 for a metal's p."}, "notes": ["Our DFT code projects the states on free atoms' orbitals, made orthogonal by Löwdin's method, and our own script averages over energy, so counts and shares are approximate.", "A shell's centre is the mean energy of the middle 80% of its filled states, over all its element's atoms, and its marks are the means around their 10% and 90% points. Its count includes its share of the bonds, so a formally empty shell has one too.", "Energies are from the Fermi level, and states are counted down to −12 eV, or −17 for P 3p and S 3p. A shell may have gaps between its marks, so its centre is a mean and needn't be a level. Weight in a distant band can pull a mark far out, and the centre too.", "Densities of states are of both spins, and are converged to about 5%, except beside narrow peaks and in dips. Those at the Fermi level are averaged over about 0.1 eV, so beside a steep edge they take in its tail.", "The rest of the states lies in shells that aren't named, such as most elements' outer s, or in no orbital, as between the atoms. Most metals' empty p shells aren't projected on, so their neighbours' counts and shares take in part of that weight.", "These states are calculated without spin–orbit coupling, which would split Pt 5d."], "caution": "The crystal's structure or ground state is in some doubt; see the notes after the results.", "values": {"filled_shells": {"Pt 5d": {"electrons_per_atom": 8.5, "centre_eV": -2.69, "lower_mark_eV": -5.6, "upper_mark_eV": -0.6}, "P 3p": {"electrons_per_atom": 2.8, "centre_eV": null, "lower_mark_eV": null, "upper_mark_eV": -3.3}, "S 3p": {"electrons_per_atom": 4.4, "centre_eV": -3.11, "lower_mark_eV": -6.6, "upper_mark_eV": -0.7}}, "states_at_the_fermi_level_per_eV_per_atom": 0.6, "mean_states_per_eV_per_atom_in_ranges_from_the_fermi_level": {"−1.5 to 0 eV": 0.76, "−0.3 to 0 eV": 0.8, "0 to 0.3 eV": 0.42, "0 to 1.5 eV": 0.11}, "shares_at_the_fermi_level_percent": {"S 3p": 68, "Pt 5d": 29, "P 3p": 1, "the rest": 2}, "states_at_the_fermi_level_per_eV_per_atom_of_its_element": {"Pt 5d": 1.04, "P 3p": 0.041, "S 3p": 0.6}}, "structure": {"cell": {"a": 5.959, "b": 6.411, "c": 7.67, "alpha": 85.45, "beta": 95.14, "gamma": 82.87}, "sites": [["Pt", "1a", 0, 0, 0], ["Pt", "1h", 0.5, 0.5, 0.5], ["P", "2i", 0.324, 0.787, 0.7727], ["S", "2i", 0.1061, 0.064, 0.7223], ["S", "2i", 0.1904, 0.5434, 0.6551], ["S", "2i", 0.3268, 0.755, 1.0397], ["S", "2i", 0.378, 0.2335, 0.339]], "relaxed_in": "r²SCAN+rVV10", "starting_structure": "a calculated one from the Alexandria database"}, "ground_state": {"method": "r²SCAN+rVV10", "program": "our DFT code", "energy_above_hull_meV_per_atom": 126, "magnetic_order": "none"}, "notes_on_the_results": {"notes": ["Part of P 3p lies far down, among the s bands, which pull its lower mark down to −13.8 eV, and can pull its centre too, which comes out at −8.05 eV, so neither is given as a value.", "Within 1.5 eV of the Fermi level the density of states, per eV and atom and averaged over about 0.1 eV, is highest (1.25) at the lower end of that range. Within 1.5 eV of the Fermi level it is lowest (0.000) at +1.45 eV.", "The remaining notes are on the crystal's structure and ground state.", "The crystal's relaxation moved far from the starting structure."]}, "run_times": {"this_property": ["Our DFT code, r²SCAN+rVV10 single point with density of states (12 atoms, 180 k-points, 1,089-point k-mesh for the density of states): 65 s on 16 vCPUs (AMD EPYC)."]}}